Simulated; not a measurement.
{"material": "amorphous Co₇₃Hf₂₀Zr₇", "nominal_atomic_percent": {"Co": 73.0, "Hf": 20.0, "Zr": 7.0}, "how_its_cells_were_made": "The learned potential PET-OMat-S 1.0 cooled 4 melts of about 100 atoms (starting temperature 1800 to 2000 K) at 14 to 16 K/ps, with its pressure corrected to DFT's, to 45% of their starting temperature, and then to 300 K in a few ps. VASP, in r²SCAN at one k-point, with collinear spin from a ferromagnetic start, then relaxed each glass's atoms and volume at 0 K. So fast a quench leaves more disorder than a real glass has, and the composition may really crystallise or unmix.", "cell": "Number 1 of 4. One cell's values scatter about the glass's.", "atoms_in_the_cell": {"Co": 72, "Hf": 20, "Zr": 7}, "structure": {"method": "A learned potential's quench, relaxed in r²SCAN by VASP.", "cubic_cell_side_angstrom": 11.052, "positions_angstrom": {"Co": [[5.56, 7.71, 5.88], [8.64, 5.62, 11.03], [5.89, 5.41, 4.67], [4.85, 5.85, 9.44], [4.98, 1.85, 10.89], [5.69, 9.44, 7.32], [1.57, 4.47, 0.32], [2.99, 2.04, 6.8], [5.26, 0.51, 6.6], [7.78, 7.33, 7.5], [1.5, 7.99, 9.37], [9.84, 0.0, 7.94], [9.21, 3.2, 3.07], [9.31, 10.5, 3.91], [3.64, 10.86, 10.71], [3.25, 8.61, 6.07], [6.92, 2.56, 1.96], [2.09, 4.36, 5.93], [6.64, 0.33, 1.16], [5.71, 5.84, 7.15], [10.6, 10.18, 5.79], [5.92, 7.92, 9.02], [0.33, 0.25, 1.14], [1.23, 9.44, 7.36], [3.6, 4.81, 7.62], [0.87, 0.98, 7.66], [10.55, 4.29, 10.33], [3.84, 7.35, 7.86], [9.82, 6.76, 6.22], [2.29, 0.43, 2.72], [7.66, 6.67, 5.25], [4.91, 9.86, 4.94], [6.04, 6.7, 0.56], [0.48, 9.95, 3.31], [4.79, 1.81, 8.45], [0.8, 2.47, 5.89], [4.22, 0.97, 4.44], [6.27, 9.01, 0.72], [2.42, 5.87, 9.54], [10.82, 6.69, 10.27], [5.94, 3.76, 8.54], [2.01, 9.4, 1.4], [4.81, 5.54, 2.54], [7.18, 5.78, 9.19], [7.44, 3.27, 4.5], [3.68, 3.72, 9.92], [7.93, 9.73, 8.35], [2.63, 1.51, 9.17], [0.24, 3.81, 4.0], [5.28, 3.44, 3.4], [2.23, 5.35, 2.47], [4.58, 1.64, 2.13], [1.02, 8.35, 5.21], [7.84, 9.71, 2.36], [10.74, 4.55, 6.36], [3.72, 5.76, 0.44], [9.33, 5.11, 4.5], [1.22, 7.57, 2.92], [9.61, 5.7, 8.52], [8.4, 7.46, 1.68], [0.61, 6.0, 4.57], [0.27, 1.45, 3.42], [8.88, 10.68, 10.36], [1.6, 7.01, 0.63], [3.83, 3.7, 1.39], [8.81, 3.48, 0.76], [9.98, 2.93, 7.81], [0.04, 2.98, 1.51], [8.35, 3.69, 9.42], [3.58, 7.49, 2.14], [2.85, 9.1, 3.78], [7.44, 1.86, 10.59]], "Hf": [[7.54, 5.28, 2.61], [10.15, 8.44, 8.15], [7.99, 4.49, 6.77], [10.49, 8.81, 1.04], [2.23, 1.86, 0.58], [10.28, 1.76, 10.1], [3.42, 6.3, 4.79], [9.66, 7.91, 3.86], [3.44, 10.35, 8.06], [6.7, 0.83, 3.93], [5.16, 3.22, 5.97], [6.12, 4.19, 0.08], [9.11, 0.92, 1.79], [10.61, 5.63, 1.94], [2.67, 2.96, 3.76], [1.35, 3.65, 8.55], [1.34, 6.55, 7.17], [6.04, 10.61, 9.75], [8.13, 8.01, 10.27], [1.92, 0.11, 5.27]], "Zr": [[6.09, 7.96, 3.33], [7.8, 9.57, 5.81], [7.53, 1.49, 7.82], [4.47, 10.23, 2.12], [3.81, 8.28, 10.59], [1.04, 10.44, 9.95], [9.49, 1.72, 5.39]]}}, "density": {"method": "The volume that VASP's r²SCAN gave after the learned potential's quench.", "known_error": "Against 31 measured amorphous metals it was 3% high on average, and its root-mean-square error in a change was 9%.", "g_per_cm3": 10.4}}